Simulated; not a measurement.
{"formula": "Y3PS6", "space_group": "Cmc2_1", "property": "electric field gradients and quadrupole couplings", "method": {"name": "r²SCAN", "program": "dft", "known_error": "In our tests on 74 crystals, 83 quadrupole couplings of various elements lay typically 10% from the measured ones, and within 25% four times in five, though small ones can be far off."}, "notes": ["The gradients are for atoms at rest. Vzz is the tensor's principal value of largest size. A coupling is the size of eQVzz/h, for the isotope's tabulated quadrupole moment Q (Stone, IAEA, INDC(NDS)-0833, 2021). A site's number counts its element's sites in the structure's order.", "The remaining notes are on the crystal's structure and ground state.", "The gap in r²SCAN is typically 20 to 30% too narrow, by our tests."], "caution": "Some of these results are doubtful; see the notes after them.", "structure": {"cell": {"a": 10.491, "b": 12.96, "c": 7.002}, "sites": [["Y", "4a", 0, 0.1009, 0], ["Y", "8b", 0.1876, 0.3972, 0.0666], ["P", "4a", 0, 0.3196, 0.6537], ["S", "4a", 0, 0.2792, 0.2023], ["S", "4a", 0, 0.4684, 0.8038], ["S", "8b", 0.1589, 0.2426, 0.7804], ["S", "8b", 0.1636, 0.0222, 0.2827]], "relaxed_in": "r²SCAN", "starting_structure": "a calculated one from the Alexandria database"}, "values": {"sites": {"Y1": {"Vzz_1e21_V_per_m2": -5.86, "asymmetry": 0.1}, "Y2": {"Vzz_1e21_V_per_m2": -9.76, "asymmetry": 0.88}, "P": {"Vzz_1e21_V_per_m2": -9.29, "asymmetry": 0.16}, "S1": {"Vzz_1e21_V_per_m2": 0.81, "asymmetry": 0.37, "Vzz_axis": "at 48° to its shortest bond (to Y)", "isotope": "33S", "quadrupole_coupling_size_MHz": 1.36, "highest_NQR_line_MHz": 0.695}, "S2": {"Vzz_1e21_V_per_m2": 13.8, "asymmetry": 0.04, "Vzz_axis": "towards a neighbouring P", "isotope": "33S", "quadrupole_coupling_size_MHz": 23.1, "highest_NQR_line_MHz": 11.6}, "S3": {"Vzz_1e21_V_per_m2": 15.6, "asymmetry": 0.23, "Vzz_axis": "towards a neighbouring P", "isotope": "33S", "quadrupole_coupling_size_MHz": 26.2, "highest_NQR_line_MHz": 13.2}, "S4": {"Vzz_1e21_V_per_m2": 1.18, "asymmetry": 0.29, "Vzz_axis": "at 85° to its shortest bond (to Y)", "isotope": "33S", "quadrupole_coupling_size_MHz": 1.97, "highest_NQR_line_MHz": 1.0}}}, "ground_state": {"method": "r²SCAN", "program": "dft", "energy_above_hull_meV_per_atom": 108, "magnetic_order": "none"}, "notes_on_the_results": {"notes": ["By Löwdin's projections, S2's p orbital along the axis of Vzz holds 1.27 electrons, and the two across it 1.67 each on average; S3's p orbital along the axis of Vzz holds 1.24 electrons, and the two across it 1.69 each on average; S4's p orbital along the axis of Vzz holds 1.61 electrons, and the two across it 1.63 each on average. These counts move charge from anions to cations, so they compare only between sites with like neighbours, and to about 0.03 electron. In our tests such counts followed large changes of a gradient, but not always those of about 10%.", "Where the asymmetry is near 1, Vzz's sign and axis say little."]}, "run_times": {"this_property": ["r²SCAN single point with electric field gradients (20 atoms, 90 k-points): 33 s on 4 vCPUs (AMD EPYC).", "r²SCAN single point (20 atoms, 90 k-points): 48 s on 4 vCPUs (AMD EPYC).", "Together these used 5.4 vCPU-minutes."]}}